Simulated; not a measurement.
{"material": "TaRh₃ on GaN(0001)", "family": "contacts to nitride semiconductors", "design": {"semiconductor": "GaN", "face": "(0001)", "contact": "TaRh3"}, "name": "TaRh₃ on GaN(0001)", "semiconductor": "GaN", "semiconductor_face": "(0001)", "contact": "TaRh3", "contact_structure": "relaxed from COD 1537859", "contact_space_group": "Pm-3m", "spin": "none, so any magnetic order is left out", "terminating_element": null, "segregated_element": null, "method": "Periodic cells of alternating semiconductor and contact, each with two interfaces and its own orientation of the contact, which takes the strain. The learned potential PET-MAD chose each cell's endings and arrangement. Our DFT code then relaxed all but the semiconductor's middle in r²SCAN (PAW, 480 eV). A barrier joins r²SCAN's Fermi level to the bulk's HSE06 band edges through the electrostatic potential in that middle, with spin–orbit coupling in the valence edge. It is the named face's, and the interface energy is the mean of that face's and the opposite one's. The interface energy is against the bulk semiconductor and the strained contact, whose strain energy is the learned potential's, at the chemical potentials given, which are in the middle of any range that is left free, and against the pure element for any added atoms. That with no reservoir has each cell at the potentials that favour it least, of those that the two crystals allow. A relaxation has settled once its forces are under 0.12 eV/Å and the next step promises under 0.03 eV, or once they are under 0.35 eV/Å and two steps have gained under 0.03 eV.", "check_against_measurements": {"summary": "This method failed its comparison with measurements on such contacts. Against published electron barriers of 13 contacts on GaN and AlN, it was 1.16 eV off (root mean square), though studies of n-type and p-type layers differ by more than that among themselves. Within one study, the difference between two contacts was 1.00 eV off, which is worse than the 0.42 eV of predicting none. AlGaN₂, BN, most compounds and interface energies are unchecked. That comparison came before the search was made to favour stoichiometric faces, and a rerun of most of its cases was still worse than predicting none. The calculated gaps of GaN and AlN are 3.15 and 5.61 eV, against a measured 3.43 (Liu et al., MRS Proceedings) and 6.02 (Physical Review B 82, 075208, 2010). So these values are this method's, and aren't known to be a real contact's.", "properties": {}}, "notes": ["on this polar face the barrier is rough, as the potential's slope in the semiconductor's middle is followed in a straight line to the face", "every interface is clean and at 0 K; the search lets the outer 3 to 4 Å of each crystal mix, which for a reactive metal can take up most or all of the contact, as that may be only 11 Å thick", "the search is short and can miss the lowest arrangement, and the barriers have no image lowering or band bending", "the k-mesh is shifted to leave out the zone's centre, so states at a band's very edge aren't sampled; a negative barrier means that the Fermi level lies in the band, and its size is rough", "VASP supplied the band edges' small steps from the k-mesh to the true extrema, and the spin–orbit shift", "in choosing the cells, any more or less N than a stoichiometric face has was priced at whichever end of the semiconductor's range of chemical potentials favours it least", "the search could add or remove outer atoms, so the element that meets the contact needn't be the one that usually ends this face"], "electron_barrier_eV": 1.54, "hole_barrier_eV": 1.61, "hse06_band_gap_eV": 3.15, "interface_energy_J_per_m2": 1.83, "interface_energy_with_no_reservoir_J_per_m2": 2.09, "values_are": "means over the cells", "cells_without_a_result": 0, "barrier_standard_error_eV": 0.19, "barrier_standard_error_is": "from the 0.27 eV by which such a contact's cells usually scatter", "chemical_potentials_against_the_elements_eV": {"Ga": -0.65, "N": -0.65, "Ta": -1.3, "Rh": -0.43}, "cells": [{"contact_face": "(111)", "contact_strains_percent": [1.1, 1.1], "area_angstrom2": 26.4, "formula": "Ga29N27Rh19Ta6", "electron_barrier_eV": 1.66, "hole_barrier_eV": 1.49, "interface_energy_J_per_m2": 1.57, "rough_electron_barrier_at_the_opposite_face_eV": 1.61, "k_mesh": [6, 6, 1], "largest_force_eV_per_angstrom": 0.093, "relaxation_settled": true, "thickest_mixed_layer_angstrom": 0.0, "contact_atoms": 25, "contact_atoms_over_3.6_angstrom_from_the_semiconductors": 17, "structure_from_the_learned_potential": {"lattice_angstrom": [[0.0, 5.523, 0.0], [-4.783, -2.761, 0.0], [-1.598, -3.095, 38.869]], "species": ["Ta", "Rh", "Rh", "Rh", "Ta", "Rh", "Rh", "Rh", "Ga", "Ga", "Rh", "N", "N", "N", "Ga", "Ga", "Ga", "N", "N", "N", "Ga", "Ga", "Ga", "N", "N", "N", "Ga", "Ga", "Ga", "N", "N", "N", "Ga", "Ga", "Ga", "N", "N", "N", "Ga", "Ga", "Ga", "N", "N", "N", "Ga", "Ga", "Ga", "N", "N", "N", "Ga", "Ga", "Ga", "N", "N", "N", "Ga", "Ga", "Ga", "N", "N", "Ga", "Ga", "Ga", "N", "Ta", "Rh", "Rh", "Rh", "Rh", "Rh", "Rh", "Ta", "Rh", "Rh", "Rh", "Ta", "Rh", "Rh", "Rh", "Ta"], "cartesian_positions_angstrom": [[-0.008, 0.3, -16.789], [-2.437, -1.024, -16.914], [-2.403, 1.723, -16.889], [-0.009, 3.1, -16.88], [-1.603, 3.201, -14.768], [-1.609, 0.293, -14.662], [-3.932, 1.662, -14.584], [-4.034, -1.057, -14.583], [-4.707, -2.602, -12.644], [-3.252, 0.182, -12.603], [-1.554, 2.09, -12.63], [-4.768, 2.765, -10.702], [-3.191, 0.004, -10.676], [-1.592, 2.772, -10.647], [-1.585, -0.926, -10.077], [-0.006, 1.852, -10.035], [-3.176, 1.858, -10.032], [-1.589, -0.916, -8.116], [-4.775, -0.924, -8.091], [-3.192, 1.84, -8.09], [-1.591, 2.766, -7.463], [-3.181, -0.001, -7.456], [-0.002, -0.001, -7.452], [-3.185, -0.0, -5.508], [-0.0, -0.0, -5.505], [-1.593, 2.762, -5.512], [0.002, 1.843, -4.867], [-1.593, -0.921, -4.864], [-3.186, 1.842, -4.868], [0.0, 1.841, -2.917], [-1.594, -0.92, -2.917], [-3.188, 1.841, -2.917], [-3.188, 0.0, -2.277], [0.0, 0.0, -2.277], [-1.594, 2.761, -2.277], [-3.188, 0.0, -0.32], [0.0, 0.0, -0.32], [-1.594, 2.761, -0.32], [0.0, 1.841, 0.32], [-1.594, -0.92, 0.32], [-3.188, 1.841, 0.32], [0.0, 1.841, 2.277], [-1.594, -0.92, 2.277], [-3.188, 1.841, 2.277], [-3.188, 0.0, 2.917], [0.0, 0.0, 2.917], [-1.594, 2.761, 2.917], [-3.19, -0.001, 4.873], [-0.001, -0.001, 4.868], [-1.596, 2.76, 4.877], [0.001, 1.836, 5.506], [-1.593, -0.917, 5.506], [-3.194, 1.84, 5.506], [-3.201, 1.839, 7.464], [-1.593, -0.913, 7.463], [-4.78, -0.932, 7.464], [-0.003, -0.002, 8.12], [-1.597, 2.76, 8.069], [-3.192, -0.001, 8.099], [-1.599, 2.758, 9.996], [-3.193, -0.002, 10.055], [-3.155, 1.844, 10.734], [-0.026, 1.869, 10.734], [-1.614, 4.564, 10.735], [-0.005, -0.002, 10.127], [-0.016, -0.001, 13.208], [-0.01, 2.757, 13.118], [-2.412, 1.377, 13.117], [-2.406, 4.15, 13.116], [-4.009, -1.382, 15.327], [-3.998, 1.389, 15.328], [-1.606, -0.007, 15.326], [-1.612, 2.766, 15.208], [-0.807, 4.134, 17.545], [-3.202, 2.769, 17.548], [-0.825, 1.378, 17.541], [-3.206, -0.002, 17.611], [-2.41, 1.384, 19.774], [-0.021, 2.754, 19.766], [-2.399, -1.383, 19.779], [-0.017, 0.008, 19.719]]}, "structure_relaxed_in_r2scan": {"lattice_angstrom": [[0.0, 5.523, 0.0], [-4.783, -2.761, 0.0], [-1.589, -3.082, 38.843]], "species": ["Ta", "Rh", "Rh", "Rh", "Ta", "Rh", "Rh", "Rh", "Ga", "Ga", "Rh", "N", "N", "N", "Ga", "Ga", "Ga", "N", "N", "N", "Ga", "Ga", "Ga", "N", "N", "N", "Ga", "Ga", "Ga", "N", "N", "N", "Ga", "Ga", "Ga", "N", "N", "N", "Ga", "Ga", "Ga", "N", "N", "N", "Ga", "Ga", "Ga", "N", "N", "N", "Ga", "Ga", "Ga", "N", "N", "N", "Ga", "Ga", "Ga", "N", "N", "Ga", "Ga", "Ga", "N", "Ta", "Rh", "Rh", "Rh", "Rh", "Rh", "Rh", "Ta", "Rh", "Rh", "Rh", "Ta", "Rh", "Rh", "Rh", "Ta"], "cartesian_positions_angstrom": [[-0.01, 0.292, -16.78], [-2.439, -1.037, -16.896], [-2.408, 1.714, -16.883], [-0.012, 3.098, -16.868], [-1.595, 3.175, -14.766], [-1.603, 0.27, -14.66], [-3.919, 1.638, -14.588], [-4.036, -1.087, -14.59], [-4.708, -2.611, -12.656], [-3.276, 0.181, -12.604], [-1.559, 2.101, -12.65], [-4.771, 2.769, -10.713], [-3.195, 0.008, -10.68], [-1.593, 2.775, -10.631], [-1.588, -0.923, -10.082], [-0.01, 1.856, -10.04], [-3.177, 1.865, -10.038], [-1.59, -0.908, -8.11], [-4.775, -0.921, -8.086], [-3.194, 1.844, -8.085], [-1.592, 2.77, -7.47], [-3.182, 0.002, -7.459], [-0.003, 0.002, -7.453], [-3.186, 0.002, -5.504], [-0.001, 0.002, -5.501], [-1.593, 2.765, -5.512], [0.0, 1.844, -4.872], [-1.594, -0.92, -4.869], [-3.186, 1.843, -4.872], [0.0, 1.841, -2.917], [-1.594, -0.92, -2.917], [-3.188, 1.841, -2.917], [-3.188, 0.0, -2.277], [0.0, 0.0, -2.277], [-1.594, 2.761, -2.277], [-3.188, 0.0, -0.32], [0.0, 0.0, -0.32], [-1.594, 2.761, -0.32], [0.0, 1.841, 0.32], [-1.594, -0.92, 0.32], [-3.188, 1.841, 0.32], [0.0, 1.841, 2.277], [-1.594, -0.92, 2.277], [-3.188, 1.841, 2.277], [-3.188, 0.0, 2.917], [0.0, 0.0, 2.917], [-1.594, 2.761, 2.917], [-3.19, -0.001, 4.868], [-0.001, -0.001, 4.863], [-1.596, 2.761, 4.873], [0.001, 1.835, 5.509], [-1.593, -0.916, 5.509], [-3.195, 1.84, 5.509], [-3.203, 1.839, 7.459], [-1.592, -0.911, 7.459], [-4.78, -0.932, 7.459], [-0.003, -0.002, 8.127], [-1.597, 2.76, 8.075], [-3.192, -0.001, 8.104], [-1.598, 2.761, 9.993], [-3.194, -0.002, 10.054], [-3.155, 1.845, 10.745], [-0.028, 1.867, 10.742], [-1.614, 4.567, 10.742], [-0.004, -0.003, 10.117], [-0.014, -0.013, 13.241], [-0.013, 2.76, 13.12], [-2.408, 1.376, 13.119], [-2.41, 4.149, 13.117], [-4.004, -1.383, 15.339], [-3.992, 1.376, 15.342], [-1.614, -0.003, 15.335], [-1.61, 2.767, 15.196], [-0.815, 4.134, 17.538], [-3.199, 2.759, 17.547], [-0.83, 1.383, 17.534], [-3.206, -0.012, 17.6], [-2.406, 1.385, 19.766], [-0.022, 2.758, 19.754], [-2.395, -1.382, 19.771], [-0.017, 0.01, 19.709]]}}, {"contact_face": "(100)", "contact_strains_percent": [1.1, -2.8], "area_angstrom2": 44.0, "formula": "Ga45N45Rh36Ta12", "electron_barrier_eV": 1.42, "hole_barrier_eV": 1.73, "interface_energy_J_per_m2": 2.08, "rough_electron_barrier_at_the_opposite_face_eV": 0.93, "k_mesh": [6, 4, 1], "largest_force_eV_per_angstrom": 0.067, "relaxation_settled": true, "thickest_mixed_layer_angstrom": 0.0, "contact_atoms": 48, "contact_atoms_over_3.6_angstrom_from_the_semiconductors": 36, "structure_from_the_learned_potential": {"lattice_angstrom": [[0.0, 5.523, 0.0], [-7.971, -2.761, 0.0], [-0.529, -0.904, 39.189]], "species": ["Rh", "Rh", "Rh", "Rh", "Rh", "Rh", "Rh", "Rh", "Ta", "Ta", "Rh", "Ta", "N", "N", "N", "N", "N", "Ga", "Ga", "Ga", "Ga", "Ga", "N", "N", "N", "N", "N", "Ga", "Ga", "Ga", "Ga", "Ga", "N", "N", "N", "N", "N", "Ga", "Ga", "Ga", "Ga", "Ga", "N", "N", "N", "N", "N", "Ga", "Ga", "Ga", "Ga", "Ga", "N", "N", "N", "N", "N", "Ga", "Ga", "Ga", "Ga", "Ga", "N", "N", "N", "N", "N", "Ga", "Ga", "Ga", "Ga", "Ga", "N", "N", "N", "N", "N", "Ga", "Ga", "Ga", "Ga", "Ga", "N", "N", "N", "N", "N", "Ga", "Ga", "Ga", "Ga", "Ga", "N", "N", "N", "N", "N", "Ga", "Ga", "Ga", "Ga", "Ga", "Rh", "Rh", "Rh", "Rh", "Rh", "Rh", "Ta", "Ta", "Ta", "Rh", "Rh", "Rh", "Rh", "Rh", "Rh", "Rh", "Rh", "Rh", "Rh", "Rh", "Rh", "Ta", "Ta", "Ta", "Rh", "Rh", "Rh", "Rh", "Rh", "Rh", "Rh", "Rh", "Rh", "Ta", "Ta", "Ta"], "cartesian_positions_angstrom": [[-2.901, 1.391, -14.636], [-0.274, 1.393, -14.631], [-2.896, 4.142, -14.624], [-0.279, 4.141, -14.618], [-5.574, -1.393, -14.604], [-5.573, 1.372, -14.604], [-4.193, -0.027, -12.766], [-6.956, 2.734, -12.76], [-4.319, 2.759, -12.707], [-6.814, -0.003, -12.703], [-1.594, 2.762, -12.681], [-1.587, 0.114, -12.568], [-3.071, 0.014, -10.8], [-0.11, 0.013, -10.8], [-4.71, 2.738, -10.675], [-6.441, -0.024, -10.67], [-1.589, 2.736, -10.578], [-6.395, 1.858, -10.144], [-4.754, -0.904, -10.146], [-3.144, 1.8, -9.999], [-0.036, 1.8, -9.998], [-1.59, 4.513, -9.946], [-6.389, 1.86, -8.176], [-4.765, -0.902, -8.177], [-3.188, 1.828, -8.073], [-7.966, -0.934, -8.073], [-1.591, 4.603, -8.049], [-4.793, 2.777, -7.493], [-6.361, 0.015, -7.493], [-3.202, -0.004, -7.431], [-7.952, 2.757, -7.43], [-1.592, 2.744, -7.418], [-6.369, 0.006, -5.539], [-3.193, -0.004, -5.5], [-4.787, 2.767, -5.539], [0.007, -0.004, -5.5], [-1.593, 2.758, -5.491], [0.011, 1.844, -4.862], [-4.788, -0.922, -4.863], [-6.368, 1.839, -4.863], [-1.593, 4.603, -4.856], [-3.196, 1.844, -4.862], [0.0, 1.841, -2.917], [-4.783, -0.92, -2.917], [-6.377, 1.841, -2.917], [-1.594, 4.602, -2.917], [-3.188, 1.841, -2.917], [-6.377, 0.0, -2.277], [-3.188, 0.0, -2.277], [-4.783, 2.761, -2.277], [0.0, 0.0, -2.277], [-1.594, 2.761, -2.277], [-6.377, 0.0, -0.32], [-3.188, 0.0, -0.32], [-4.783, 2.761, -0.32], [0.0, 0.0, -0.32], [-1.594, 2.761, -0.32], [0.0, 1.841, 0.32], [-4.783, -0.92, 0.32], [-6.377, 1.841, 0.32], [-1.594, 4.602, 0.32], [-3.188, 1.841, 0.32], [0.0, 1.841, 2.277], [-4.783, -0.92, 2.277], [-6.377, 1.841, 2.277], [-1.594, 4.602, 2.277], [-3.188, 1.841, 2.277], [-6.377, 0.0, 2.917], [-3.188, 0.0, 2.917], [-4.783, 2.761, 2.917], [0.0, 0.0, 2.917], [-1.594, 2.761, 2.917], [-6.376, -0.0, 4.872], [-3.191, -0.0, 4.872], [-4.784, 2.76, 4.873], [-0.001, -0.001, 4.873], [-1.596, 2.76, 4.873], [0.001, 1.842, 5.503], [-4.783, -0.922, 5.507], [-6.376, 1.839, 5.509], [-1.597, 4.603, 5.503], [-3.19, 1.839, 5.509], [-4.784, -0.923, 7.464], [-7.969, -0.919, 7.46], [-1.601, 4.604, 7.46], [-6.378, 1.837, 7.468], [-3.191, 1.837, 7.468], [-1.594, 2.763, 8.081], [-0.005, 0.001, 8.081], [-6.373, -0.004, 8.1], [-3.196, -0.004, 8.101], [-4.785, 2.763, 8.104], [-1.591, 2.762, 10.041], [-0.011, 5.522, 10.04], [-4.787, 2.75, 10.061], [-6.374, -0.015, 10.068], [-3.198, -0.015, 10.07], [-3.173, 1.842, 10.729], [-6.4, 1.842, 10.73], [-7.964, -0.924, 10.733], [-1.607, 4.599, 10.738], [-4.786, -0.941, 10.825], [-3.446, 0.484, 12.938], [-6.095, 0.486, 12.938], [-0.787, 0.487, 12.926], [-0.783, 3.248, 12.925], [-3.443, 3.274, 12.95], [-6.1, 3.274, 12.951], [-4.773, 1.855, 14.736], [-7.422, -0.899, 14.79], [-2.124, 4.623, 14.791], [-2.104, 1.852, 14.795], [-7.441, 1.852, 14.796], [-4.772, -0.891, 14.838], [-0.786, 0.478, 16.77], [-6.103, 0.483, 16.774], [-3.443, 3.237, 16.769], [-3.442, 0.483, 16.774], [-0.788, 3.239, 16.77], [-6.103, 3.238, 16.77], [-2.114, 1.859, 18.713], [-7.431, 1.86, 18.714], [-4.773, -0.902, 18.713], [-2.119, 4.623, 18.685], [-7.426, -0.9, 18.689], [-4.774, 1.864, 18.696], [-0.787, 0.481, 20.665], [-6.102, 0.479, 20.667], [-3.445, 3.241, 20.662], [-3.445, 0.48, 20.664], [-0.787, 3.24, 20.664], [-6.102, 3.24, 20.668], [-2.115, 1.861, 22.613], [-7.426, 1.857, 22.616], [-4.777, -0.904, 22.615], [-2.116, 4.621, 22.586], [-7.442, -0.895, 22.586], [-4.763, 1.866, 22.585]]}, "structure_relaxed_in_r2scan": {"lattice_angstrom": [[0.0, 5.523, 0.0], [-7.971, -2.761, 0.0], [-0.514, -0.956, 39.173]], "species": ["Rh", "Rh", "Rh", "Rh", "Rh", "Rh", "Rh", "Rh", "Ta", "Ta", "Rh", "Ta", "N", "N", "N", "N", "N", "Ga", "Ga", "Ga", "Ga", "Ga", "N", "N", "N", "N", "N", "Ga", "Ga", "Ga", "Ga", "Ga", "N", "N", "N", "N", "N", "Ga", "Ga", "Ga", "Ga", "Ga", "N", "N", "N", "N", "N", "Ga", "Ga", "Ga", "Ga", "Ga", "N", "N", "N", "N", "N", "Ga", "Ga", "Ga", "Ga", "Ga", "N", "N", "N", "N", "N", "Ga", "Ga", "Ga", "Ga", "Ga", "N", "N", "N", "N", "N", "Ga", "Ga", "Ga", "Ga", "Ga", "N", "N", "N", "N", "N", "Ga", "Ga", "Ga", "Ga", "Ga", "N", "N", "N", "N", "N", "Ga", "Ga", "Ga", "Ga", "Ga", "Rh", "Rh", "Rh", "Rh", "Rh", "Rh", "Ta", "Ta", "Ta", "Rh", "Rh", "Rh", "Rh", "Rh", "Rh", "Rh", "Rh", "Rh", "Rh", "Rh", "Rh", "Ta", "Ta", "Ta", "Rh", "Rh", "Rh", "Rh", "Rh", "Rh", "Rh", "Rh", "Rh", "Ta", "Ta", "Ta"], "cartesian_positions_angstrom": [[-2.916, 1.41, -14.643], [-0.284, 1.407, -14.654], [-2.914, 4.17, -14.647], [-0.286, 4.167, -14.644], [-5.586, -1.366, -14.621], [-5.585, 1.396, -14.628], [-4.205, 0.001, -12.741], [-6.97, 2.769, -12.742], [-4.327, 2.778, -12.745], [-6.846, 0.016, -12.744], [-1.595, 2.786, -12.657], [-1.604, 0.065, -12.648], [-3.088, 0.004, -10.76], [-0.094, 0.006, -10.756], [-4.717, 2.729, -10.696], [-6.443, -0.026, -10.697], [-1.593, 2.735, -10.544], [-6.407, 1.849, -10.144], [-4.752, -0.914, -10.152], [-3.15, 1.797, -10.007], [-0.036, 1.798, -10.006], [-1.592, 4.526, -9.965], [-6.384, 1.85, -8.158], [-4.774, -0.911, -8.162], [-3.193, 1.829, -8.06], [-7.965, -0.932, -8.058], [-1.594, 4.605, -8.042], [-4.794, 2.771, -7.494], [-6.363, 0.009, -7.493], [-3.203, -0.006, -7.442], [-7.956, 2.755, -7.44], [-1.594, 2.747, -7.434], [-6.37, 0.005, -5.527], [-3.194, -0.005, -5.496], [-4.788, 2.766, -5.528], [0.006, -0.005, -5.495], [-1.594, 2.758, -5.49], [0.008, 1.842, -4.871], [-4.788, -0.923, -4.869], [-6.37, 1.839, -4.869], [-1.594, 4.601, -4.864], [-3.196, 1.842, -4.871], [0.0, 1.841, -2.917], [-4.783, -0.92, -2.917], [-6.377, 1.841, -2.917], [-1.594, 4.602, -2.917], [-3.188, 1.841, -2.917], [-6.377, 0.0, -2.277], [-3.188, 0.0, -2.277], [-4.783, 2.761, -2.277], [0.0, 0.0, -2.277], [-1.594, 2.761, -2.277], [-6.377, 0.0, -0.32], [-3.188, 0.0, -0.32], [-4.783, 2.761, -0.32], [0.0, 0.0, -0.32], [-1.594, 2.761, -0.32], [0.0, 1.841, 0.32], [-4.783, -0.92, 0.32], [-6.377, 1.841, 0.32], [-1.594, 4.602, 0.32], [-3.188, 1.841, 0.32], [0.0, 1.841, 2.277], [-4.783, -0.92, 2.277], [-6.377, 1.841, 2.277], [-1.594, 4.602, 2.277], [-3.188, 1.841, 2.277], [-6.377, 0.0, 2.917], [-3.188, 0.0, 2.917], [-4.783, 2.761, 2.917], [0.0, 0.0, 2.917], [-1.594, 2.761, 2.917], [-6.375, 0.01, 4.864], [-3.192, 0.01, 4.864], [-4.783, 2.772, 4.869], [0.0, 0.01, 4.867], [-1.596, 2.771, 4.867], [0.003, 1.854, 5.506], [-4.783, -0.909, 5.515], [-6.376, 1.849, 5.514], [-1.599, 4.616, 5.506], [-3.191, 1.849, 5.514], [-4.784, -0.9, 7.466], [-7.965, -0.896, 7.453], [-1.604, 4.627, 7.453], [-6.378, 1.855, 7.464], [-3.191, 1.855, 7.465], [-1.591, 2.786, 8.085], [-0.006, 0.024, 8.086], [-6.373, 0.017, 8.123], [-3.196, 0.017, 8.124], [-4.785, 2.783, 8.113], [-1.592, 2.787, 10.027], [-0.008, 5.547, 10.028], [-4.786, 2.769, 10.051], [-6.378, 0.004, 10.085], [-3.194, 0.006, 10.09], [-3.172, 1.878, 10.747], [-6.401, 1.873, 10.754], [-7.98, -0.907, 10.74], [-1.59, 4.617, 10.744], [-4.787, -0.936, 10.853], [-3.444, 0.416, 12.888], [-6.101, 0.416, 12.898], [-0.782, 0.438, 12.893], [-0.79, 3.2, 12.887], [-3.456, 3.243, 12.94], [-6.093, 3.236, 12.941], [-4.773, 1.803, 14.677], [-7.426, -0.934, 14.778], [-2.122, 4.59, 14.778], [-2.104, 1.811, 14.781], [-7.442, 1.804, 14.784], [-4.773, -0.917, 14.833], [-0.784, 0.448, 16.746], [-6.105, 0.442, 16.748], [-3.442, 3.205, 16.737], [-3.439, 0.447, 16.742], [-0.791, 3.211, 16.742], [-6.103, 3.199, 16.732], [-2.116, 1.828, 18.687], [-7.427, 1.828, 18.689], [-4.772, -0.935, 18.685], [-2.116, 4.587, 18.666], [-7.428, -0.936, 18.669], [-4.772, 1.829, 18.675], [-0.787, 0.45, 20.63], [-6.099, 0.446, 20.631], [-3.444, 3.21, 20.628], [-3.444, 0.45, 20.635], [-0.786, 3.21, 20.634], [-6.101, 3.209, 20.64], [-2.115, 1.834, 22.575], [-7.431, 1.826, 22.573], [-4.769, -0.929, 22.574], [-2.114, 4.589, 22.566], [-7.434, -0.931, 22.564], [-4.768, 1.83, 22.563]]}}], "notes_on_the_results": {"notes": ["the search could add or remove atoms at the chemical potentials given, as if from a reservoir, and the interface energy includes what that gained; had the two crystals been their only source, with pure elements left over, the same cells would give 2.09 J/m², or less if those elements reacted in turn"]}, "run_times": ["structure search with the learned potential PET-MAD, 2 runs (81 to 138 atoms): 427 to 697 s each on 16 vCPUs (AMD EPYC, Intel Xeon).", "r²SCAN relaxation in our DFT code, 2 runs (81 to 138 atoms): 218 to 318 s each on 16 vCPUs (AMD EPYC, Intel Xeon).", "r²SCAN single point in our DFT code (81 atoms): 265 s on 16 vCPUs (AMD EPYC).", "r²SCAN single point in our DFT code (138 atoms): 229 s on 16 vCPUs (AMD EPYC)."]}